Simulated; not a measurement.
{"formula": "Sc3ZnO", "space_group": "Pm-3m", "property": "surface energy and work function", "of": {"face": "(1 1 1)", "terminations": ["O, with Sc3Zn at 1.25 Å beneath it as cut", "Sc3Zn, with O at 1.25 Å beneath it as cut"]}, "method": {"name": "r²SCAN on a slab", "program": "dft", "known_error": "In our r²SCAN tests, work functions were 0.2 eV too low on average and up to 0.7 (37 faces of 16 crystals), and five elements' mean surface energies within 21% of measurement; compounds' are untested."}, "notes": ["The surface stress is rough: in our test on one face of a metal, it went from 0.8 to 1.9 N/m with the mesh and the thickness.", "The cut breaks 18.3 Sc–Sc (3.07 Å), 18.3 Sc–Zn (3.07 Å) and 9.2 Sc–O (2.17 Å) bonds per nm², for the two new faces together.", "The slab's two sides differ, so its energy and stress are their means, and any pair of numbers is in the order of the terminations.", "The slab is bare and stoichiometric. A learned potential (PET-OMat) chose its cut and starting positions, from which r²SCAN relaxed it, with its middle held. A reconstruction may have been missed, and no other thickness was tried."], "values": {"mean_surface_energy_J_per_m2": 1.57, "work_function_eV": [4.41, 3.96], "mean_tensile_surface_stress_averaged_over_directions_N_per_m": 0.8, "outer_atoms_move_out_from_slab_middle_A": [{"O": -0.23}, {"Sc": 0.1, "Zn": -0.18}]}, "structure": {"cell": {"a": 4.346}, "sites": [["Sc", "3c", 0, 0.5, 0.5], ["Zn", "1a", 0, 0, 0], ["O", "1b", 0.5, 0.5, 0.5]], "relaxed_in": "r²SCAN", "starting_structure": "a calculated one from the Open Quantum Materials Database", "slab": {"atoms": 30, "thickness_A": 15.1, "surface_cell": {"a": 6.15, "b": 6.15, "gamma": 60.0}}}, "ground_state": {"method": "r²SCAN", "program": "dft", "energy_above_hull_meV_per_atom": 0, "magnetic_order": "none"}, "notes_on_the_results": {"notes": ["Another cut of this face gives 1.56 J/m²."]}, "run_times": {"this_property": ["The learned potential PET-OMat, first guess at the structure, which DFT may not use (5 atoms): 9 s on 4 vCPUs (AMD EPYC).", "The learned potential PET-OMat, screening and relaxations of candidate slabs, 3 runs (at most 112 atoms): from 54 s (1 face) to 88 s (7 faces) on 16 vCPUs, summing to 3.6 min.", "r²SCAN relaxation in a fixed cell (20 atoms, 81 k-points, cell with vacuum, 4 steps): 47 s on 4 vCPUs (Intel Xeon 6975P-C).", "r²SCAN single point, 3 runs: from 11 s (5 atoms, 2,535 k-points) to 46 s (20 atoms, 169 k-points, cell with vacuum) on 4 vCPUs (Intel Xeon), summing to 96 s.", "r²SCAN single point (10 atoms, 1,404 k-points): 36 s on 16 vCPUs (AMD EPYC).", "r²SCAN relaxation in a fixed cell, 4 runs (cell with vacuum): from 26 s (25 atoms, 54 k-points, 4 steps) to 1.7 min (60 atoms, 24 k-points, 6 steps) on 16 vCPUs (AMD EPYC), summing to 3.2 min.", "r²SCAN single point, 4 runs (cell with vacuum): from 27 s (30 atoms, 81 k-points) to 1.7 min (60 atoms, 54 k-points) on 16 vCPUs (AMD EPYC), summing to 3.5 min.", "r²SCAN single point (5 atoms, 2,106 k-points): 37 s on 4 vCPUs (AMD EPYC).", "Together these used 3.1 vCPU-hours.", "These runs were for 5 cuts of its faces together."]}}